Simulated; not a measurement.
{"series": "HfO2 with 2 X on cation sites, 1 Ce on cation sites and 1 anion vacancy, in a cell of 32 formula units, stress-free", "what_changes": "the element X", "about": "These values are gathered from the members' own records, and the series may have further members that aren't given here. A pair of members is compared in the methods that have both. The methods disagree on it if two put it in opposite orders, each by more than any stated margin, and it's otherwise too close to tell if one is within that margin. Signs are counted likewise. A percentage is null where the mean size is within the margin. Agreement between methods doesn't show that they're right.", "quantities": [{"quantity": "the monoclinic (P2₁/c) phase's energy over the polar phase's, in meV per formula unit", "methods_and_checks": ["DFT, from structures that the learned potential PET-MAD proposed. Each semilocal functional has its own relaxations, and any other method is a single point on those of r²SCAN+rVV10. The nearest checks against measurements follow, for r²SCAN+rVV10. The tetragonal phase's energy over the monoclinic's at 0 K, against the heats of that change in hot HfO2 and ZrO2: 28% too high on 2 values (mark 30%); the change is 98% off. This missed our marks. Whether the dopants with which one lab found a high remanent polarisation (Y, La, Sr, Ba, Nd, Sm and Er) favour polar over monoclinic HfO2, at 6.25%, more than those with a low one (Al, Ga, In, Mg, Co and Ni): 42 of 42 pairs go the right way. This met our marks. The order within either group wasn't tested. Which way HfO2's phases move with more Y, Sr, Ba, Mg or Ce, against experiment: 5 of 6 go the right way. This met our marks. The wrong one is Mg's."], "members": [{"member": "Al", "r²SCAN+rVV10": -31.5, "r²SCAN": -47.4, "PBEsol": -48.4, "LDA": -37.9, "HSE06": -59.3}, {"member": "Y", "r²SCAN+rVV10": -24.0, "r²SCAN": -39.9, "PBEsol": -38.7, "LDA": -27.2, "HSE06": -48.3}, {"member": "La", "r²SCAN+rVV10": -14.6, "r²SCAN": -29.1, "PBEsol": -28.7, "LDA": -17.2, "HSE06": -35.6}, {"member": "Gd", "r²SCAN+rVV10": -21.0, "r²SCAN": -36.5, "PBEsol": -35.7, "LDA": -24.3, "HSE06": -44.3}], "agreement": {"margin": 2.0, "all methods": {"on_each_member's_sign": {"agree": 4, "disagree": 0}, "on_each_pair's_order": {"agree": 6, "disagree": 0}}, "r²SCAN against r²SCAN+rVV10": {"on_each_member's_sign": {"agree": 4, "disagree": 0}, "on_each_pair's_order": {"agree": 6, "disagree": 0}, "mean_difference": -15.4, "mean_absolute_difference_as_percent_of_the_mean_size": 67.8, "mean_absolute_difference_in_changes_between_members_as_percent_of_their_mean_size": 8.6}, "PBEsol against r²SCAN+rVV10": {"on_each_member's_sign": {"agree": 4, "disagree": 0}, "on_each_pair's_order": {"agree": 6, "disagree": 0}, "mean_difference": -15.1, "mean_absolute_difference_as_percent_of_the_mean_size": 66.3, "mean_absolute_difference_in_changes_between_members_as_percent_of_their_mean_size": 15.6}, "LDA against r²SCAN+rVV10": {"on_each_member's_sign": {"agree": 4, "disagree": 0}, "on_each_pair's_order": {"agree": 6, "disagree": 0}, "mean_difference": -3.87, "mean_absolute_difference_as_percent_of_the_mean_size": 17.0, "mean_absolute_difference_in_changes_between_members_as_percent_of_their_mean_size": 21.4}, "HSE06 against r²SCAN+rVV10": {"on_each_member's_sign": {"agree": 4, "disagree": 0}, "on_each_pair's_order": {"agree": 6, "disagree": 0}, "mean_difference": -24.1, "mean_absolute_difference_as_percent_of_the_mean_size": 105.8, "mean_absolute_difference_in_changes_between_members_as_percent_of_their_mean_size": 39.9}}}, {"quantity": "the tetragonal (P4₂/nmc) phase's energy over the polar phase's, in meV per formula unit", "methods_and_checks": ["DFT, from structures that the learned potential PET-MAD proposed. Each semilocal functional has its own relaxations, and any other method is a single point on those of r²SCAN+rVV10. The nearest checks against measurements follow, for r²SCAN+rVV10. The tetragonal phase's energy over the monoclinic's at 0 K, against the heats of that change in hot HfO2 and ZrO2: 28% too high on 2 values (mark 30%); the change is 98% off. This missed our marks. Whether the dopants with which one lab found a high remanent polarisation (Y, La, Sr, Ba, Nd, Sm and Er) favour polar over monoclinic HfO2, at 6.25%, more than those with a low one (Al, Ga, In, Mg, Co and Ni): 42 of 42 pairs go the right way. This met our marks. The order within either group wasn't tested. Which way HfO2's phases move with more Y, Sr, Ba, Mg or Ce, against experiment: 5 of 6 go the right way. This met our marks. The wrong one is Mg's."], "members": [{"member": "Al", "note": "Its own record lists a doubt. The cell that is listed as tetragonal is so only on average. It has distorted with the cell's own period, and only 39% of the Hf and Zr that could have eight bonds keep them. An undistorted tetragonal phase would lie higher.", "r²SCAN+rVV10": -0.6, "r²SCAN": -4.2, "PBEsol": -0.6, "LDA": -2.9, "HSE06": -11.7}, {"member": "Y", "note": "Its own record lists a doubt. Of the Hf and Zr that could have eight bonds in the tetragonal cell, fewer keep them in r²SCAN (39%) than in r²SCAN+rVV10 (79%). So that cell has distorted there, and part of the difference between the functionals is one of structure.", "r²SCAN+rVV10": 35.2, "PBEsol": 30.2, "LDA": 20.9, "HSE06": 31.9}, {"member": "La", "note": "Its own record lists a doubt. The cell that is listed as tetragonal is so only on average. It has distorted with the cell's own period, and only 28% of the Hf and Zr that could have eight bonds keep them. An undistorted tetragonal phase would lie higher. In r²SCAN, the tetragonal phase distorted past our own limits for counting it as that phase.", "r²SCAN+rVV10": 7.1, "PBEsol": 4.8, "LDA": -2.5, "HSE06": 8.4}, {"member": "Gd", "note": "Its own record lists a doubt. Of the Hf and Zr that could have eight bonds in the tetragonal cell, fewer keep them in r²SCAN (43%) than in r²SCAN+rVV10 (71%). So that cell has distorted there, and part of the difference between the functionals is one of structure.", "r²SCAN+rVV10": 32.5, "PBEsol": 27.6, "LDA": 18.7, "HSE06": 29.2}]}, {"quantity": "the polar phase's gap, in eV", "methods_and_checks": ["DFT, from structures that the learned potential PET-MAD proposed. Each semilocal functional has its own relaxations, and any other method is a single point on those of r²SCAN+rVV10. The gap counts a defect's level. The nearest checks against measurements follow. The HSE06 gap, against a film of Hf0.5Zr0.5O2: 6% too high on 1 value (mark 10%). This met our marks."], "members": [{"member": "Al", "r²SCAN+rVV10": 1.96, "r²SCAN": 1.94, "PBEsol": 1.73, "LDA": 1.75, "HSE06": 3.47}, {"member": "Y", "r²SCAN+rVV10": 2.01, "r²SCAN": 1.98, "PBEsol": 1.77, "LDA": 1.8, "HSE06": 3.54}, {"member": "La", "r²SCAN+rVV10": 2.35, "r²SCAN": 2.3, "PBEsol": 2.07, "LDA": 2.13, "HSE06": 3.98}, {"member": "Gd", "r²SCAN+rVV10": 2.02, "r²SCAN": 1.99, "PBEsol": 1.78, "LDA": 1.81, "HSE06": 3.56}], "agreement": {"margin": 0.03, "all methods": {"on_each_member's_sign": {"agree": 4, "disagree": 0}, "on_each_pair's_order": {"agree": 5, "disagree": 0, "too_close_to_tell": 1}}, "r²SCAN against r²SCAN+rVV10": {"on_each_member's_sign": {"agree": 4, "disagree": 0}, "on_each_pair's_order": {"agree": 5, "disagree": 0, "too_close_to_tell": 1}, "mean_difference": -0.0325, "mean_absolute_difference_as_percent_of_the_mean_size": 1.6, "mean_absolute_difference_in_changes_between_members_as_percent_of_their_mean_size": 7.6}, "PBEsol against r²SCAN+rVV10": {"on_each_member's_sign": {"agree": 4, "disagree": 0}, "on_each_pair's_order": {"agree": 5, "disagree": 0, "too_close_to_tell": 1}, "mean_difference": -0.247, "mean_absolute_difference_as_percent_of_the_mean_size": 11.9, "mean_absolute_difference_in_changes_between_members_as_percent_of_their_mean_size": 12.7}, "LDA against r²SCAN+rVV10": {"on_each_member's_sign": {"agree": 4, "disagree": 0}, "on_each_pair's_order": {"agree": 5, "disagree": 0, "too_close_to_tell": 1}, "mean_difference": -0.212, "mean_absolute_difference_as_percent_of_the_mean_size": 10.2, "mean_absolute_difference_in_changes_between_members_as_percent_of_their_mean_size": 2.5}, "HSE06 against r²SCAN+rVV10": {"on_each_member's_sign": {"agree": 4, "disagree": 0}, "on_each_pair's_order": {"agree": 5, "disagree": 0, "too_close_to_tell": 1}, "mean_difference": 1.55, "mean_absolute_difference_as_percent_of_the_mean_size": 74.5, "mean_absolute_difference_in_changes_between_members_as_percent_of_their_mean_size": 31.4}}}, {"quantity": "the barrier to uniform reversal by the tetragonal structure, in meV per formula unit", "methods_and_checks": ["DFT, from structures that the learned potential PET-MAD proposed. Each semilocal functional has its own relaxations, and any other method is a single point on those of r²SCAN+rVV10. A barrier is its top over the starting state, so it leaves out the larger climb from any lower structure on the way. Barriers have no measured values. The nearest checks against measurements follow, for r²SCAN+rVV10. The steepest slope of a uniform reversal's energy against its polarisation, on the route where it's least, against the coercive fields along c of (111) HfO2 films with Ce, Y or Zr: 7.7 times as large on 5 values (mark 50%). This missed our marks. Films switch by nuclei and moving walls."], "members": [{"member": "Al", "r²SCAN+rVV10": 51.0, "r²SCAN": 44.5, "PBEsol": 47.6, "LDA": 52.1, "HSE06": 40.1}, {"member": "Y", "r²SCAN+rVV10": 66.3, "r²SCAN": 66.6, "PBEsol": 60.2, "LDA": 57.1, "HSE06": 59.6}, {"member": "La", "r²SCAN+rVV10": 65.3, "r²SCAN": 64.2, "PBEsol": 59.1, "LDA": 57.9, "HSE06": 60.0}, {"member": "Gd", "r²SCAN+rVV10": 66.0, "r²SCAN": 66.3, "PBEsol": 59.8, "LDA": 56.7, "HSE06": 59.5}], "agreement": {"margin": 2.0, "all methods": {"on_each_member's_sign": {"agree": 4, "disagree": 0}, "on_each_pair's_order": {"agree": 3, "disagree": 0, "too_close_to_tell": 3}}, "r²SCAN against r²SCAN+rVV10": {"on_each_member's_sign": {"agree": 4, "disagree": 0}, "on_each_pair's_order": {"agree": 3, "disagree": 0, "too_close_to_tell": 3}, "mean_difference": -1.75, "mean_absolute_difference_as_percent_of_the_mean_size": 3.3, "mean_absolute_difference_in_changes_between_members_as_percent_of_their_mean_size": 46.8}, "PBEsol against r²SCAN+rVV10": {"on_each_member's_sign": {"agree": 4, "disagree": 0}, "on_each_pair's_order": {"agree": 3, "disagree": 0, "too_close_to_tell": 3}, "mean_difference": -5.47, "mean_absolute_difference_as_percent_of_the_mean_size": 8.8, "mean_absolute_difference_in_changes_between_members_as_percent_of_their_mean_size": 18.2}, "LDA against r²SCAN+rVV10": {"on_each_member's_sign": {"agree": 4, "disagree": 0}, "on_each_pair's_order": {"agree": 3, "disagree": 0, "too_close_to_tell": 3}, "mean_difference": -6.2, "mean_absolute_difference_as_percent_of_the_mean_size": 10.9, "mean_absolute_difference_in_changes_between_members_as_percent_of_their_mean_size": 70.8}, "HSE06 against r²SCAN+rVV10": {"on_each_member's_sign": {"agree": 4, "disagree": 0}, "on_each_pair's_order": {"agree": 3, "disagree": 0, "too_close_to_tell": 3}, "mean_difference": -7.35, "mean_absolute_difference_as_percent_of_the_mean_size": 11.8, "mean_absolute_difference_in_changes_between_members_as_percent_of_their_mean_size": 36.5}}}, {"quantity": "the barrier to uniform reversal across the cation planes, in meV per formula unit", "methods_and_checks": ["DFT, from structures that the learned potential PET-MAD proposed. Each semilocal functional has its own relaxations, and any other method is a single point on those of r²SCAN+rVV10. A barrier is its top over the starting state, so it leaves out the larger climb from any lower structure on the way. Barriers have no measured values. The nearest checks against measurements follow, for r²SCAN+rVV10. The steepest slope of a uniform reversal's energy against its polarisation, on the route where it's least, against the coercive fields along c of (111) HfO2 films with Ce, Y or Zr: 7.7 times as large on 5 values (mark 50%). This missed our marks. Films switch by nuclei and moving walls."], "members": [{"member": "Al", "note": "Its own record lists a doubt. On the route across the cation planes, in r²SCAN+rVV10, r²SCAN, PBEsol and LDA, an atom ends on another site than its own, as when it fills a vacancy. That hop is part of the route's energies and of the charge that it moves.", "r²SCAN+rVV10": 164.5, "r²SCAN": 180.2, "PBEsol": 162.9, "LDA": 155.3, "HSE06": 193.6}, {"member": "Y", "r²SCAN+rVV10": 161.0, "r²SCAN": 171.0, "PBEsol": 162.0, "LDA": 161.5, "HSE06": 187.4}, {"member": "La", "r²SCAN+rVV10": 147.2, "r²SCAN": 158.4, "PBEsol": 147.3, "LDA": 145.0, "HSE06": 174.8}, {"member": "Gd", "r²SCAN+rVV10": 156.8, "r²SCAN": 166.7, "PBEsol": 158.1, "LDA": 157.7, "HSE06": 182.8}], "agreement": {"margin": 2.0, "all methods": {"on_each_member's_sign": {"agree": 4, "disagree": 0}, "on_each_pair's_order": {"agree": 4, "disagree": 2}}, "r²SCAN against r²SCAN+rVV10": {"on_each_member's_sign": {"agree": 4, "disagree": 0}, "on_each_pair's_order": {"agree": 6, "disagree": 0}, "mean_difference": 11.7, "mean_absolute_difference_as_percent_of_the_mean_size": 7.4, "mean_absolute_difference_in_changes_between_members_as_percent_of_their_mean_size": 33.2}, "PBEsol against r²SCAN+rVV10": {"on_each_member's_sign": {"agree": 4, "disagree": 0}, "on_each_pair's_order": {"agree": 5, "disagree": 0, "too_close_to_tell": 1}, "mean_difference": 0.2, "mean_absolute_difference_as_percent_of_the_mean_size": 0.6, "mean_absolute_difference_in_changes_between_members_as_percent_of_their_mean_size": 17.1}, "LDA against r²SCAN+rVV10": {"on_each_member's_sign": {"agree": 4, "disagree": 0}, "on_each_pair's_order": {"agree": 4, "disagree": 2}, "mean_difference": -2.5, "mean_absolute_difference_as_percent_of_the_mean_size": 2.0, "mean_absolute_difference_in_changes_between_members_as_percent_of_their_mean_size": 58.8}, "HSE06 against r²SCAN+rVV10": {"on_each_member's_sign": {"agree": 4, "disagree": 0}, "on_each_pair's_order": {"agree": 6, "disagree": 0}, "mean_difference": 27.3, "mean_absolute_difference_as_percent_of_the_mean_size": 17.3, "mean_absolute_difference_in_changes_between_members_as_percent_of_their_mean_size": 18.7}}}, {"quantity": "the barrier on the lowest free path found, in meV per formula unit", "methods_and_checks": ["DFT, from structures that the learned potential PET-MAD proposed. Each semilocal functional has its own relaxations, and any other method is a single point on those of r²SCAN+rVV10. A barrier is its top over the starting state, so it leaves out the larger climb from any lower structure on the way. On a free path the rows of atoms needn't reverse in step, so its barrier depends on the cell's size. The main method is r²SCAN+rVV10. The other methods have only the saddle that is highest in the main one. Barriers have no measured values. The nearest checks against measurements follow, for r²SCAN+rVV10. The steepest slope of a uniform reversal's energy against its polarisation, on the route where it's least, against the coercive fields along c of (111) HfO2 films with Ce, Y or Zr: 7.7 times as large on 5 values (mark 50%). This missed our marks. Films switch by nuclei and moving walls."], "members": [{"member": "Al", "r²SCAN+rVV10": 41.7, "PBEsol": 37.6, "LDA": 37.4, "HSE06": 32.2}, {"member": "Y", "note": "Its own record lists a doubt. r²SCAN+rVV10 found no saddle near the free path's top, which was only relaxed across PET-MAD's path, and wasn't relaxed in other functionals. The free path's top lies at 1.49 eV a cell in PET-MAD and 1.61 in r²SCAN+rVV10, where an atom has moved 0.66 Å from the path. So the search is a poor guide here, and it wasn't tested that this saddle still joins the two states.", "HSE06": 46.2}, {"member": "La", "note": "Its own record lists a doubt. r²SCAN+rVV10 found no saddle near the free path's top, which was only relaxed across PET-MAD's path, and wasn't relaxed in other functionals. The free path's top lies at 1.58 eV a cell in PET-MAD and 1.20 in r²SCAN+rVV10, where an atom has moved 1.31 Å from the path. So the search is a poor guide here, and it wasn't tested that this saddle still joins the two states.", "r²SCAN+rVV10": 37.7, "HSE06": 32.4}, {"member": "Gd", "r²SCAN": 53.6, "PBEsol": 49.1, "LDA": 47.1, "HSE06": 48.2}]}, {"quantity": "the polarisation that reverses by the tetragonal structure, in μC/cm²", "methods_and_checks": ["DFT, from structures that the learned potential PET-MAD proposed. Each semilocal functional has its own relaxations, and any other method is a single point on those of r²SCAN+rVV10. The nearest checks against measurements follow, for r²SCAN+rVV10. The polarisation by the tetragonal route, against spontaneous ones inferred from Y-doped HfO2 films: 12% off on 3 values (mark 20%). This met our marks. That polarisation, against √3 times the remanent one of (111) HfO2 films with Ce, Y or Zr: 2.1 times as large on 5 values (mark 20%); the changes are 46% off; 2 of 2 go the right way. This missed our marks. A remanent value counts only the part of a film that is polar and switches."], "members": [{"member": "Al", "r²SCAN+rVV10": 46.0, "r²SCAN": 43.5, "PBEsol": 46.3, "LDA": 49.0}, {"member": "Y", "r²SCAN+rVV10": 47.5, "r²SCAN": 45.7, "PBEsol": 47.7, "LDA": 49.7}, {"member": "La", "r²SCAN+rVV10": 46.4, "r²SCAN": 44.5, "PBEsol": 46.3, "LDA": 48.2}, {"member": "Gd", "r²SCAN+rVV10": 47.1, "r²SCAN": 45.4, "PBEsol": 47.3, "LDA": 49.3}], "agreement": {"margin": 0.3, "all methods": {"on_each_member's_sign": {"agree": 4, "disagree": 0}, "on_each_pair's_order": {"agree": 3, "disagree": 1, "too_close_to_tell": 2}}, "r²SCAN against r²SCAN+rVV10": {"on_each_member's_sign": {"agree": 4, "disagree": 0}, "on_each_pair's_order": {"agree": 5, "disagree": 0, "too_close_to_tell": 1}, "mean_difference": -1.97, "mean_absolute_difference_as_percent_of_the_mean_size": 4.2, "mean_absolute_difference_in_changes_between_members_as_percent_of_their_mean_size": 48.1}, "PBEsol against r²SCAN+rVV10": {"on_each_member's_sign": {"agree": 4, "disagree": 0}, "on_each_pair's_order": {"agree": 5, "disagree": 0, "too_close_to_tell": 1}, "mean_difference": 0.15, "mean_absolute_difference_as_percent_of_the_mean_size": 0.4, "mean_absolute_difference_in_changes_between_members_as_percent_of_their_mean_size": 23.1}, "LDA against r²SCAN+rVV10": {"on_each_member's_sign": {"agree": 4, "disagree": 0}, "on_each_pair's_order": {"agree": 4, "disagree": 1, "too_close_to_tell": 1}, "mean_difference": 2.3, "mean_absolute_difference_as_percent_of_the_mean_size": 4.9, "mean_absolute_difference_in_changes_between_members_as_percent_of_their_mean_size": 69.2}}}, {"quantity": "the polarisation that reverses across the cation planes, in μC/cm²", "methods_and_checks": ["DFT, from structures that the learned potential PET-MAD proposed. Each semilocal functional has its own relaxations, and any other method is a single point on those of r²SCAN+rVV10. The nearest checks against measurements follow, for r²SCAN+rVV10. The polarisation by the tetragonal route, against spontaneous ones inferred from Y-doped HfO2 films: 12% off on 3 values (mark 20%). This met our marks. That polarisation, against √3 times the remanent one of (111) HfO2 films with Ce, Y or Zr: 2.1 times as large on 5 values (mark 20%); the changes are 46% off; 2 of 2 go the right way. This missed our marks. A remanent value counts only the part of a film that is polar and switches."], "members": [{"member": "Al", "note": "Its own record lists a doubt. On the route across the cation planes, in r²SCAN+rVV10, r²SCAN, PBEsol and LDA, an atom ends on another site than its own, as when it fills a vacancy. That hop is part of the route's energies and of the charge that it moves.", "r²SCAN+rVV10": 75.9, "r²SCAN": 77.1, "PBEsol": 75.6, "LDA": 75.7}, {"member": "Y", "r²SCAN+rVV10": 68.6, "r²SCAN": 69.7, "PBEsol": 68.6, "LDA": 68.5}, {"member": "La", "r²SCAN+rVV10": 68.8, "r²SCAN": 69.9, "PBEsol": 69.0, "LDA": 69.0}, {"member": "Gd", "r²SCAN+rVV10": 68.4, "r²SCAN": 69.6, "PBEsol": 68.5, "LDA": 68.4}], "agreement": {"margin": 0.3, "all methods": {"on_each_member's_sign": {"agree": 4, "disagree": 0}, "on_each_pair's_order": {"agree": 3, "disagree": 0, "too_close_to_tell": 3}}, "r²SCAN against r²SCAN+rVV10": {"on_each_member's_sign": {"agree": 4, "disagree": 0}, "on_each_pair's_order": {"agree": 3, "disagree": 0, "too_close_to_tell": 3}, "mean_difference": 1.15, "mean_absolute_difference_as_percent_of_the_mean_size": 1.6, "mean_absolute_difference_in_changes_between_members_as_percent_of_their_mean_size": 1.8}, "PBEsol against r²SCAN+rVV10": {"on_each_member's_sign": {"agree": 4, "disagree": 0}, "on_each_pair's_order": {"agree": 4, "disagree": 0, "too_close_to_tell": 2}, "mean_difference": 0.0, "mean_absolute_difference_as_percent_of_the_mean_size": 0.2, "mean_absolute_difference_in_changes_between_members_as_percent_of_their_mean_size": 7.0}, "LDA against r²SCAN+rVV10": {"on_each_member's_sign": {"agree": 4, "disagree": 0}, "on_each_pair's_order": {"agree": 4, "disagree": 0, "too_close_to_tell": 2}, "mean_difference": -0.025, "mean_absolute_difference_as_percent_of_the_mean_size": 0.2, "mean_absolute_difference_in_changes_between_members_as_percent_of_their_mean_size": 5.7}}}]}